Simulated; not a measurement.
{"formula": "C6H10CdCl4N2", "space_group": "P2_1/c", "property": "lattice thermal conductivity", "of": {"temperature_K": 600}, "method": {"name": "the phonons' Boltzmann equation with three-phonon, four-phonon and isotope scattering, and wave-like tunnelling between branches, on forces from r²SCAN+rVV10", "program": "The DFT code, phono3py 4.13 and FourPhonon 1.3, with our own scripts for the force constants", "known_error": "In our tests near 300 K, some in PBEsol, crystals that were too anharmonic for this method or had imaginary modes came out at 0.3 to 4 times the measured value."}, "notes": ["An element's sites are numbered in the order in which the structure lists them.", "Wavevectors q are in the reciprocal axes of the conventional cell.", "The remaining notes are on the crystal's structure and ground state.", "The gap in r²SCAN+rVV10 is typically 20 to 30% too narrow, by our tests."], "caution": "Some of these results are doubtful; see the notes after them.", "structure": {"cell": {"a": 10.398, "b": 7.354, "c": 7.246, "beta": 94.05}, "sites": [["N", "4e", 0.2376, 0.0348, 0.5696], ["H", "4e", 0.177, 0.552, 0.9916], ["H", "4e", 0.2102, 0.1682, 0.5386], ["H", "4e", 0.2235, 0.0182, 0.7095], ["H", "4e", 0.3356, 0.6892, 0.8257], ["H", "4e", 0.4327, 0.2156, 0.7382], ["Cd", "2a", 0, 0, 0], ["C", "4e", 0.3731, 0.0134, 0.5354], ["C", "4e", 0.4081, 0.6079, 0.9016], ["C", "4e", 0.4629, 0.1216, 0.6346], ["Cl", "4e", 0.0356, 0.6979, 0.8066], ["Cl", "4e", 0.2436, 0.0457, 1.0045]], "relaxed_in": "r²SCAN+rVV10", "starting_structure": "a measured one from the Crystallography Open Database"}, "values": {"conductivity_W_per_m_K": null}, "ground_state": {"method": "r²SCAN+rVV10", "program": "dft", "energy_above_hull_meV_per_atom": 124, "magnetic_order": "none"}, "notes_on_the_results": {"notes": ["The conductivity isn't settled, since the calculation gives its phonons a mean width of 29.0% of their frequencies, counting none as over 100%, which is too wide for the method, whose limit is 8%. That width may be the method's error, since the crystal has stiff bonds, with phonons up to 3203 cm⁻¹, and where such bonds swing, as in a molecular ion, this method can overstate four-phonon scattering. Without four-phonon scattering, whose calculated rates are unsure once they are so high, the mean width would be 5.4%. The fitted force constants give no imaginary phonon.", "Much of the heat would pass by tunnelling between modes, which this method overestimates in a crystal of weakly bound layers, chains or molecules. The solution itself came to 1.64 W/(m K), as a mean over directions. That and the figures below may be far off, and count as no values. In our tests, crystals that were too anharmonic mostly came out at 0.4 to 0.9 times their measured conductivities, but CuI at 4 times. The force constants were fitted to the forces in 70 randomly displaced supercells, with Born charges found by perturbation theory with r²SCAN.", "By direction, the solution came to 1.52 W/(m K) along a, 1.68 along b and 1.72 along c. The lowest isn't settled, since much of it is tunnelling between modes, which this method overestimates across weakly bound layers or chains.", "The heat capacity is 2.23 MJ/(m³ K). In displacements as large as classical thermal motion's, the cubic forces are 19% of the harmonic ones. The strongest bonds set that figure, which says little of a loosely held atom. Over all the modes, most of which carry little heat, the phonons' widths are on average 29.0% of their frequencies, and would be 5.4% without four-phonon scattering. Four-phonon collisions make 42% of the scattering of those that carry the heat.", "Half of the heat is carried by phonons below 41 cm⁻¹, and nine tenths below 170, in a spectrum that reaches 3203 and whose widest gap runs from 1670 to 3045. Half is carried by free paths of over 2.0 nm, in modes that hold 0.51% of the heat capacity. Half is carried by phonons that are faster than 1.7 km/s, and half by those that live longer than 1.1 ps. These medians follow whichever modes still carry the heat, so more scattering can raise them.", "By frequency, in steps of 25 cm⁻¹ from zero, the shares of the heat are 26, 39, 10, 6, 3, 3, 3, 3 and 3%, with 4% above 225. By branch, counted from the lowest at each wavevector, the first 6 carry 18, 24, 22, 2, 1 and 1%, and the other 132 together 32%.", "These are the 8 modes with the largest shares of the heat on this mesh of 75 wavevectors, each with its number of equivalent wavevectors, its frequency, speed and lifetime, and their joint share: branch 2 at q = (0, 0, 1/5), ×2, 20 cm⁻¹, 2.3 km/s, 5.6 ps, 8.2%; branch 3 at q = (1/3, 0, 0), ×2, 43 cm⁻¹, 3.2 km/s, 1.6 ps, 5.6%; branch 3 at q = (0, 1/5, 0), ×2, 32 cm⁻¹, 3.2 km/s, 1.9 ps, 5.4%; branch 2 at q = (0, 1/5, 1/5), ×4, 27 cm⁻¹, 2.1 km/s, 2.2 ps, 4.5%; branch 3 at q = (0, 0, 1/5), ×2, 36 cm⁻¹, 3.7 km/s, 1.2 ps, 4.3%; branch 1 at q = (0, 1/5, 0), ×2, 18 cm⁻¹, 1.9 km/s, 4.0 ps, 3.9%; branch 3 at q = (0, 1/5, 1/5), ×4, 48 cm⁻¹, 2.7 km/s, 0.95 ps, 3.5%; branch 2 at q = (0, 1/5, 0), ×2, 19 cm⁻¹, 2.0 km/s, 2.7 ps, 3.0%. The modes nearest Γ also stand for the longer waves that the mesh misses, so their shares, and those of the lowest frequencies, depend on the mesh. The four-phonon rates are sampled at random, so the lifetime and share of a mode that is scattered mostly that way can be far off.", "It would be 11% higher without four-phonon scattering, the same with one isotope of each element, and the same by relaxation times. Tunnelling between modes gives 92% of it, or 1.5 W/(m K), which is left out of the shares of the heat above. In grains of 100 nm, whose walls scatter every phonon, it is 1.64 W/(m K), or 100% as much. That includes 1.5 W/(m K) of tunnelling, which was calculated again with the walls' scattering added to the modes' widths. Of the heat in those grains, tunnelling aside, half is carried below 42 cm⁻¹ and nine tenths below 173, and the lowest three branches carry 62%. Tunnelling isn't calculated again for the mean values without four-phonon scattering and with one isotope of each element, but is held at 1.5 W/(m K).", "By the fitted force constants, the lowest optical mode at Γ is 54 cm⁻¹, with 35% of its kinetic energy on Cl (18% on Cl2 and 18% on Cl1), 32% on C (11% on C1 and 11% on C2), 17% on Cd and 12% on N; and the lowest mode of the waves that double the cell, at q = (1/2, 0, 0), is 27 cm⁻¹, moving the atoms mostly along c, with 48% of its kinetic energy on Cd and 39% on Cl (23% on Cl1 and 17% on Cl2). Under 40 cm⁻¹ the fit can be off by tens of cm⁻¹, and can hide a weak instability. A mode can be low because its atoms are heavy, so these shares needn't show which atom is held most loosely.", "At 600 K its phonons are strongly damped. Heat then also shifts their frequencies, which is left out, and can change the value by a third or more. The widths and the four-phonon share may be too high, and the conductivity too low, since the crystal has stiff bonds, with phonons up to 3203 cm⁻¹, and where such bonds swing, as in a molecular ion, this method can overstate four-phonon scattering. Hydrogen's zero-point motion is large, and its effect on the force constants is left out. In our test, r²SCAN gave LiH 1.5 times its measured conductivity, and NaH 3 times a pressed pellet's.", "A separate calculation of its harmonic spectrum, by frozen waves, found no imaginary mode at its own wavevectors."]}, "run_times": {"this_property": ["Drawing of randomly displaced supercells: 5 s on 4 vCPUs (AMD EPYC).", "r²SCAN+rVV10 single point, 74 runs: from 8 s (138 atoms, 4 k-points) to 86 s (230 atoms, 4 k-points) on 16 vCPUs, summing to 34 min.", "r²SCAN DFPT permittivity and Born charges with their ground state (46 atoms, 24 k-points, further k-points of its own for the field's response): 47 s on 16 vCPUs (Intel Xeon).", "phono3py and FourPhonon, phonon Boltzmann transport with three-phonon scattering and randomly sampled four-phonon processes, after a fit of force constants to given forces (46 atoms, 75 three-phonon q-points): 18 min on 16 vCPUs (Intel Xeon).", "Together these used 14 vCPU-hours."]}}